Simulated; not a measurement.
{"series": "Quadrupole couplings: oxygen vacancies in amorphous In–Ga–Zn oxide (In:Ga:Zn = 1:3:2)", "what_changes": "the site", "about": "These values are gathered from the members' own records, and the series may have further members that aren't given here. A pair of members is compared in the methods that have both. The methods disagree on it if two put it in opposite orders, each by more than any stated margin, and it's otherwise too close to tell if one is within that margin. Signs are counted likewise. A percentage is null where the mean size is within the margin. Agreement between methods doesn't show that they're right.", "quantities": [{"quantity": "the size of ⁷¹Ga's C_Q at a metal with a share of the trapped electrons at charge 0, in MHz", "methods_and_checks": ["Plane-wave PAW DFT in VASP 6.6.1, with the potentials In_d, Ga_d_GW, Zn, O and H, at 450 eV, in a periodic amorphous cell of about 72 metal atoms, made self-consistent at the one k-point (¼, ¼, ¼). Each run begins with a rough one in PBEsol, which in a charged cell gives a BRMIX warning, as it starts from neutral atoms. Every run is a single point at a structure that r²SCAN relaxed in our DFT code, in a cell that a learned potential had quenched. A defect's structure is a minimum from a search about one site. It needn't be the lowest there, nor its charge the stable one. The cell has one defect for about 100 O, and a uniform background cancels any charge. Its O are matched to the perfect film's by the least movement, which also names any vacant site, and a distance from the defect is from the nearest of that site and its H. r²SCAN and LAK are meta-GGAs, and HSE06 is a screened hybrid. A quadrupole coupling, as NMR sees it, is C_Q = eQV_zz/h, where V_zz is the largest principal value in size of the electric field gradient at the nucleus, with the atoms at rest and no spin. η is that tensor's asymmetry, from 0 to 1, and near 1 the sign of C_Q means little. Q is 2.85783 for ²H, −25.58 for ¹⁷O, 772 for ¹¹⁵In, 107 for ⁷¹Ga and 122 for ⁶⁷Zn, in mb (Pyykkö, Mol. Phys. 116, 1328, 2018), the last good to 8%. The cores are frozen, so their polarisation is left out. The atoms described are any H, any hydroxyl's O, the nearest metal to any H on metal and, where electrons are trapped, the nearby metal or pair of metals whose spheres gain most s electrons in r²SCAN. Beside an H, those must also match the metals that hold the electrons in our DFT code. If that leaves no O or no metal, the most changed one is added, which is that within 4 Å whose 1s level the defect moves most, up or down. In, Ga and Zn count as bonded to O within 2.65, 2.35 and 2.5 Å, and to H within 2.45, 2.2 and 2.25, and H to O within 1.3. Against PySCF's r²SCAN with all electrons in 11 small molecules, the gradients at In, Ga and Zn were on average 10 to 12% too small with the usual potentials, and 2 to 4% with semicore ones, which free the next s and p shells. With either they were about 4% too small at O, and 3% too large at H. In four cells of amorphous InGaZnO₄, semicore potentials raised In's by 10%, Ga's by 9% and Zn's by 4%. No value here is corrected for that. In five defects' cells with the usual potentials, a cutoff of 600 eV or four k-points moved an element's in r²SCAN by under 1% on average. No larger cell was tried, and no second code has repeated a film. Against seven measured couplings of Zn, Ga and O in crystalline oxides and hydroxides, r²SCAN's median miss was 20%, which misses our bar of 15%, LAK's 20% and HSE06's 18%. r²SCAN's were 20 to 26% too small at three Ga, 43% at the one Zn, and up to 17% too large at three O. With semicore potentials, which we tried afterwards, its median miss was 18%. We found none at In or H, or in a film."], "members": [{"r²SCAN": 20.7, "LAK": 22.0, "HSE06": 21.8}, {"r²SCAN": 15.1, "LAK": 16.3, "HSE06": 15.9}, {"member": "cell 1, site 116, Ga 15 (3 O)", "r²SCAN": 15.5, "LAK": 16.4, "HSE06": 16.3}, {"member": "cell 1, site 116, Ga 21 (3 O)", "r²SCAN": 20.8, "LAK": 21.6, "HSE06": 21.6}, {"member": "cell 1, site 145, Ga 39 (3 O)", "note": "Its form lies over another that a wider search found at its site.", "r²SCAN": 7.8, "LAK": 9.5, "HSE06": 8.3}, {"r²SCAN": 28.9, "LAK": 29.7, "HSE06": 29.9}, {"r²SCAN": 25.5, "LAK": 26.9, "HSE06": 26.9}, {"member": "cell 2, site 142, Ga 22 (3 O)", "r²SCAN": 23.0, "LAK": 23.7, "HSE06": 23.9}, {"member": "cell 2, site 142, Ga 42 (3 O)", "r²SCAN": 15.5, "LAK": 16.8, "HSE06": 16.3}, {"member": "cell 2, site 85, Ga 14 (3 O)", "r²SCAN": 13.9, "LAK": 15.4, "HSE06": 15.0}, {"member": "cell 3, site 119, Ga 46 (3 O)", "r²SCAN": 25.1, "LAK": 26.3, "HSE06": 26.1}, {"member": "cell 3, site 142, Ga 28 (3 O)", "r²SCAN": 8.9, "LAK": 8.1, "HSE06": 9.1}, {"member": "cell 3, site 156, Ga 13 (3 O)", "r²SCAN": 24.7, "LAK": 25.9, "HSE06": 26.3}, {"member": "cell 3, site 156, Ga 32 (3 O)", "r²SCAN": 20.2, "LAK": 20.8, "HSE06": 21.2}, {"member": "cell 3, site 72, Ga 15 (3 O)", "r²SCAN": 23.6, "LAK": 25.3, "HSE06": 24.8}, {"member": "cell 4, site 126, Ga 37 (3 O)", "r²SCAN": 24.2, "LAK": 25.7, "HSE06": 25.4}, {"member": "cell 4, site 130, Ga 40 (3 O)", "r²SCAN": 15.6, "LAK": 17.1, "HSE06": 16.4}, {"member": "cell 4, site 145, Ga 46 (4 O)", "r²SCAN": 5.4, "LAK": 5.7, "HSE06": 5.8}, {"member": "cell 4, site 157, Ga 13 (3 O)", "LAK": 14.1, "HSE06": 13.9}, {"member": "cell 4, site 157, Ga 34 (3 O)", "r²SCAN": 23.4, "LAK": 23.6, "HSE06": 24.2}, {"member": "cell 5, site 123, Ga 15 (4 O)", "r²SCAN": 22.4, "LAK": 20.9, "HSE06": 22.7}, {"member": "cell 5, site 165, Ga 36 (3 O)", "r²SCAN": 15.6, "LAK": 15.4, "HSE06": 16.3}, {"member": "cell 5, site 165, Ga 44 (3 O)", "r²SCAN": 14.1, "LAK": 14.4, "HSE06": 15.0}, {"member": "cell 5, site 78, Ga 28 (3 O)", "r²SCAN": 26.1, "LAK": 27.5, "HSE06": 27.1}, {"member": "cell 6, site 122, Ga 34 (3 O)", "r²SCAN": 16.9, "LAK": 18.5, "HSE06": 17.9}, {"member": "cell 6, site 134, Ga 15 (3 O)", "r²SCAN": 12.2, "LAK": 12.8, "HSE06": 12.8}, {"member": "cell 6, site 134, Ga 16 (3 O)", "r²SCAN": 24.0, "LAK": 24.7, "HSE06": 25.1}, {"member": "cell 6, site 142, Ga 30 (3 O)", "r²SCAN": 13.5, "LAK": 14.0, "HSE06": 14.0}, {"member": "cell 6, site 142, Ga 32 (3 O)", "r²SCAN": 8.0, "LAK": 8.7, "HSE06": 8.5}, {"member": "cell 7, site 104, Ga 32 (3 O)", "r²SCAN": 17.6, "LAK": 18.4, "HSE06": 18.7}, {"member": "cell 7, site 104, Ga 37 (3 O)", "r²SCAN": 22.0, "LAK": 23.1, "HSE06": 23.2}, {"member": "cell 8, site 108, Ga 28 (3 O)", "note": "Its form leaves a lasting rearrangement of the film.", "r²SCAN": 30.0, "LAK": 31.0, "HSE06": 31.6}, {"member": "cell 8, site 142, Ga 42 (3 O)", "r²SCAN": 24.0, "LAK": 25.6, "HSE06": 25.4}, {"member": "cell 8, site 94, Ga 25 (4 O)", "r²SCAN": 14.9, "LAK": 16.0, "HSE06": 15.7}, {"member": "cell 8, site 94, Ga 43 (3 O)", "r²SCAN": 19.5, "LAK": 21.0, "HSE06": 20.5}]}, {"quantity": "the size of ⁷¹Ga's C_Q at the most changed metal within 4 Å at charge +2, in MHz", "methods_and_checks": ["Plane-wave PAW DFT in VASP 6.6.1, with the potentials In_d, Ga_d_GW, Zn, O and H, at 450 eV, in a periodic amorphous cell of about 72 metal atoms, made self-consistent at the one k-point (¼, ¼, ¼). Each run begins with a rough one in PBEsol, which in a charged cell gives a BRMIX warning, as it starts from neutral atoms. Every run is a single point at a structure that r²SCAN relaxed in our DFT code, in a cell that a learned potential had quenched. A defect's structure is a minimum from a search about one site. It needn't be the lowest there, nor its charge the stable one. The cell has one defect for about 100 O, and a uniform background cancels any charge. Its O are matched to the perfect film's by the least movement, which also names any vacant site, and a distance from the defect is from the nearest of that site and its H. r²SCAN and LAK are meta-GGAs, and HSE06 is a screened hybrid. A quadrupole coupling, as NMR sees it, is C_Q = eQV_zz/h, where V_zz is the largest principal value in size of the electric field gradient at the nucleus, with the atoms at rest and no spin. η is that tensor's asymmetry, from 0 to 1, and near 1 the sign of C_Q means little. Q is 2.85783 for ²H, −25.58 for ¹⁷O, 772 for ¹¹⁵In, 107 for ⁷¹Ga and 122 for ⁶⁷Zn, in mb (Pyykkö, Mol. Phys. 116, 1328, 2018), the last good to 8%. The cores are frozen, so their polarisation is left out. The atoms described are any H, any hydroxyl's O, the nearest metal to any H on metal and, where electrons are trapped, the nearby metal or pair of metals whose spheres gain most s electrons in r²SCAN. Beside an H, those must also match the metals that hold the electrons in our DFT code. If that leaves no O or no metal, the most changed one is added, which is that within 4 Å whose 1s level the defect moves most, up or down. In, Ga and Zn count as bonded to O within 2.65, 2.35 and 2.5 Å, and to H within 2.45, 2.2 and 2.25, and H to O within 1.3. Against PySCF's r²SCAN with all electrons in 11 small molecules, the gradients at In, Ga and Zn were on average 10 to 12% too small with the usual potentials, and 2 to 4% with semicore ones, which free the next s and p shells. With either they were about 4% too small at O, and 3% too large at H. In four cells of amorphous InGaZnO₄, semicore potentials raised In's by 10%, Ga's by 9% and Zn's by 4%. No value here is corrected for that. In five defects' cells with the usual potentials, a cutoff of 600 eV or four k-points moved an element's in r²SCAN by under 1% on average. No larger cell was tried, and no second code has repeated a film. Against seven measured couplings of Zn, Ga and O in crystalline oxides and hydroxides, r²SCAN's median miss was 20%, which misses our bar of 15%, LAK's 20% and HSE06's 18%. r²SCAN's were 20 to 26% too small at three Ga, 43% at the one Zn, and up to 17% too large at three O. With semicore potentials, which we tried afterwards, its median miss was 18%. We found none at In or H, or in a film."], "members": [{"member": "cell 1, site 116, Ga 21 (4 O)", "r²SCAN": 31.2, "LAK": 31.1, "HSE06": 32.3}, {"member": "cell 1, site 145, Ga 39 (4 O)", "r²SCAN": 25.0, "LAK": 25.1, "HSE06": 26.0}, {"member": "cell 2, site 142, Ga 42 (4 O)", "note": "Its form leaves a lasting rearrangement of the film.", "r²SCAN": 31.5, "LAK": 31.8, "HSE06": 32.7}, {"member": "cell 3, site 156, Ga 13 (4 O)", "r²SCAN": 26.5, "LAK": 26.4, "HSE06": 27.3}, {"member": "cell 4, site 145, Ga 46 (4 O)", "note": "Its form leaves a lasting rearrangement of the film.", "r²SCAN": 18.6, "LAK": 18.7, "HSE06": 19.4}, {"member": "cell 5, site 123, Ga 15 (4 O)", "r²SCAN": 56.8, "LAK": 56.9, "HSE06": 58.3}, {"member": "cell 5, site 98, Ga 13 (4 O)", "note": "Its form leaves a lasting rearrangement of the film. Its form lies over another that a wider search found at its site."}, {"member": "cell 6, site 100, Ga 46 (4 O)", "r²SCAN": 29.2, "LAK": 29.2, "HSE06": 30.1}, {"member": "cell 6, site 122, Ga 29 (4 O)", "r²SCAN": 19.2, "LAK": 19.2, "HSE06": 20.1}, {"member": "cell 7, site 155, Ga 31 (4 O)", "note": "Its form lies over another that a wider search found at its site.", "r²SCAN": 21.8, "LAK": 21.8, "HSE06": 22.7}, {"member": "cell 8, site 108, from a later search, Ga 34 (4 O)", "note": "Its form leaves a lasting rearrangement of the film.", "r²SCAN": 7.4, "LAK": 7.4, "HSE06": 7.7}, {"member": "cell 8, site 142, Ga 14 (4 O)", "note": "Its form leaves a lasting rearrangement of the film.", "r²SCAN": 31.0, "LAK": 31.1, "HSE06": 32.0}, {"member": "cell 8, site 94, Ga 34 (4 O)", "r²SCAN": 22.4, "LAK": 22.6, "HSE06": 23.7}]}, {"quantity": "the size of ¹⁷O's C_Q at the most changed O within 4 Å at charge 0, in MHz", "methods_and_checks": ["Plane-wave PAW DFT in VASP 6.6.1, with the potentials In_d, Ga_d_GW, Zn, O and H, at 450 eV, in a periodic amorphous cell of about 72 metal atoms, made self-consistent at the one k-point (¼, ¼, ¼). Each run begins with a rough one in PBEsol, which in a charged cell gives a BRMIX warning, as it starts from neutral atoms. Every run is a single point at a structure that r²SCAN relaxed in our DFT code, in a cell that a learned potential had quenched. A defect's structure is a minimum from a search about one site. It needn't be the lowest there, nor its charge the stable one. The cell has one defect for about 100 O, and a uniform background cancels any charge. Its O are matched to the perfect film's by the least movement, which also names any vacant site, and a distance from the defect is from the nearest of that site and its H. r²SCAN and LAK are meta-GGAs, and HSE06 is a screened hybrid. A quadrupole coupling, as NMR sees it, is C_Q = eQV_zz/h, where V_zz is the largest principal value in size of the electric field gradient at the nucleus, with the atoms at rest and no spin. η is that tensor's asymmetry, from 0 to 1, and near 1 the sign of C_Q means little. Q is 2.85783 for ²H, −25.58 for ¹⁷O, 772 for ¹¹⁵In, 107 for ⁷¹Ga and 122 for ⁶⁷Zn, in mb (Pyykkö, Mol. Phys. 116, 1328, 2018), the last good to 8%. The cores are frozen, so their polarisation is left out. The atoms described are any H, any hydroxyl's O, the nearest metal to any H on metal and, where electrons are trapped, the nearby metal or pair of metals whose spheres gain most s electrons in r²SCAN. Beside an H, those must also match the metals that hold the electrons in our DFT code. If that leaves no O or no metal, the most changed one is added, which is that within 4 Å whose 1s level the defect moves most, up or down. In, Ga and Zn count as bonded to O within 2.65, 2.35 and 2.5 Å, and to H within 2.45, 2.2 and 2.25, and H to O within 1.3. Against PySCF's r²SCAN with all electrons in 11 small molecules, the gradients at In, Ga and Zn were on average 10 to 12% too small with the usual potentials, and 2 to 4% with semicore ones, which free the next s and p shells. With either they were about 4% too small at O, and 3% too large at H. In four cells of amorphous InGaZnO₄, semicore potentials raised In's by 10%, Ga's by 9% and Zn's by 4%. No value here is corrected for that. In five defects' cells with the usual potentials, a cutoff of 600 eV or four k-points moved an element's in r²SCAN by under 1% on average. No larger cell was tried, and no second code has repeated a film. Against seven measured couplings of Zn, Ga and O in crystalline oxides and hydroxides, r²SCAN's median miss was 20%, which misses our bar of 15%, LAK's 20% and HSE06's 18%. r²SCAN's were 20 to 26% too small at three Ga, 43% at the one Zn, and up to 17% too large at three O. With semicore potentials, which we tried afterwards, its median miss was 18%. We found none at In or H, or in a film."], "members": [{"r²SCAN": 5.56, "LAK": 5.15, "HSE06": 5.75}, {"member": "cell 1, site 116, O 132 (InGa2)", "r²SCAN": 5.77, "LAK": 5.39, "HSE06": 6.0}, {"member": "cell 1, site 145, O 130 (GaZn2)", "note": "Its form lies over another that a wider search found at its site.", "r²SCAN": 4.88, "LAK": 4.43, "HSE06": 5.09}, {"member": "cell 1, site 87, O 117 (Ga2Zn)", "r²SCAN": 5.5, "LAK": 5.15, "HSE06": 5.69}, {"r²SCAN": 3.16, "LAK": 3.06, "HSE06": 3.22}, {"member": "cell 2, site 142, O 98 (InGa2Zn)", "r²SCAN": 3.15, "LAK": 3.0, "HSE06": 3.22}, {"member": "cell 2, site 167, O 86 (Ga2Zn)", "r²SCAN": 4.43, "LAK": 4.13, "HSE06": 4.61}, {"member": "cell 2, site 85, O 122 (Ga2Zn2)", "r²SCAN": 3.89, "LAK": 3.7, "HSE06": 3.99}, {"member": "cell 3, site 119, O 107 (InGa2)", "r²SCAN": 5.67, "LAK": 5.44, "HSE06": 5.88}, {"r²SCAN": 1.58, "LAK": 1.55, "HSE06": 1.67}, {"member": "cell 3, site 156, O 148 (InGa3)", "r²SCAN": 3.94, "LAK": 3.78, "HSE06": 4.01}, {"member": "cell 3, site 72, O 131 (GaZn3)", "r²SCAN": 4.08, "LAK": 3.92, "HSE06": 4.18}, {"member": "cell 4, site 126, O 76 (GaZn3)", "r²SCAN": 2.91, "LAK": 2.8, "HSE06": 2.97}, {"member": "cell 4, site 130, O 110 (InGa2)", "r²SCAN": 6.15, "LAK": 5.78, "HSE06": 6.31}, {"member": "cell 4, site 145, O 122 (InGa2Zn)", "r²SCAN": 2.73, "LAK": 2.59, "HSE06": 2.87}, {"member": "cell 4, site 157, O 153 (Ga2Zn)", "r²SCAN": 4.53, "LAK": 4.04, "HSE06": 4.77}, {"member": "cell 5, site 123, O 74 (Ga2Zn)", "r²SCAN": 4.34, "LAK": 3.99, "HSE06": 4.61}, {"member": "cell 5, site 165, O 142 (Ga3)", "r²SCAN": 5.81, "LAK": 5.42, "HSE06": 6.01}, {"member": "cell 5, site 78, O 145 (InGaZn)", "r²SCAN": 5.51, "LAK": 5.21, "HSE06": 5.67}, {"r²SCAN": 5.18, "LAK": 4.88, "HSE06": 5.38}, {"member": "cell 6, site 100, O 78 (Ga2Zn)", "r²SCAN": 6.13, "LAK": 5.72, "HSE06": 6.33}, {"r²SCAN": 2.88, "LAK": 2.73, "HSE06": 2.95}, {"member": "cell 6, site 134, O 75 (InGa2Zn)", "r²SCAN": 2.47, "LAK": 2.37, "HSE06": 2.55}, {"member": "cell 6, site 142, O 121 (Ga2Zn)", "r²SCAN": 5.01, "LAK": 4.74, "HSE06": 5.11}, {"member": "cell 7, site 104, O 161 (InGaZn)", "r²SCAN": 5.05, "LAK": 4.66, "HSE06": 5.25}, {"member": "cell 7, site 116, O 101 (GaZn3)", "r²SCAN": 3.7, "LAK": 3.57, "HSE06": 3.78}, {"member": "cell 7, site 155, O 94 (InGaZn2)", "r²SCAN": 1.75, "LAK": 1.57, "HSE06": 1.88}, {"member": "cell 7, site 80, O 123 (GaZn2)", "r²SCAN": 3.74, "LAK": 3.44, "HSE06": 3.89}, {"member": "cell 8, site 108, O 151 (Ga2Zn)", "note": "Its form leaves a lasting rearrangement of the film.", "r²SCAN": 4.95, "LAK": 4.62, "HSE06": 5.1}, {"r²SCAN": 3.78, "LAK": 3.68, "HSE06": 3.91}, {"member": "cell 8, site 146, O 136 (InGaZn)", "note": "Its form leaves a lasting rearrangement of the film.", "r²SCAN": 4.68, "LAK": 4.34, "HSE06": 4.84}, {"member": "cell 8, site 94, O 83 (InGa3)", "r²SCAN": 2.05, "LAK": 1.95, "HSE06": 2.07}], "agreement": {"margin": 0.02, "all methods": {"on_each_member's_sign": {"agree": 32, "disagree": 0}, "on_each_pair's_order": {"agree": 476, "disagree": 5, "too_close_to_tell": 15}}, "LAK against r²SCAN": {"on_each_member's_sign": {"agree": 32, "disagree": 0}, "on_each_pair's_order": {"agree": 484, "disagree": 5, "too_close_to_tell": 7}, "mean_difference": -0.255, "mean_absolute_difference_as_percent_of_the_mean_size": 6.0, "mean_absolute_difference_in_changes_between_members_as_percent_of_their_mean_size": 9.7}, "HSE06 against r²SCAN": {"on_each_member's_sign": {"agree": 32, "disagree": 0}, "on_each_pair's_order": {"agree": 485, "disagree": 0, "too_close_to_tell": 11}, "mean_difference": 0.144, "mean_absolute_difference_as_percent_of_the_mean_size": 3.4, "mean_absolute_difference_in_changes_between_members_as_percent_of_their_mean_size": 4.8}}}, {"quantity": "the size of ¹⁷O's C_Q at the most changed O within 4 Å at charge +2, in MHz", "methods_and_checks": ["Plane-wave PAW DFT in VASP 6.6.1, with the potentials In_d, Ga_d_GW, Zn, O and H, at 450 eV, in a periodic amorphous cell of about 72 metal atoms, made self-consistent at the one k-point (¼, ¼, ¼). Each run begins with a rough one in PBEsol, which in a charged cell gives a BRMIX warning, as it starts from neutral atoms. Every run is a single point at a structure that r²SCAN relaxed in our DFT code, in a cell that a learned potential had quenched. A defect's structure is a minimum from a search about one site. It needn't be the lowest there, nor its charge the stable one. The cell has one defect for about 100 O, and a uniform background cancels any charge. Its O are matched to the perfect film's by the least movement, which also names any vacant site, and a distance from the defect is from the nearest of that site and its H. r²SCAN and LAK are meta-GGAs, and HSE06 is a screened hybrid. A quadrupole coupling, as NMR sees it, is C_Q = eQV_zz/h, where V_zz is the largest principal value in size of the electric field gradient at the nucleus, with the atoms at rest and no spin. η is that tensor's asymmetry, from 0 to 1, and near 1 the sign of C_Q means little. Q is 2.85783 for ²H, −25.58 for ¹⁷O, 772 for ¹¹⁵In, 107 for ⁷¹Ga and 122 for ⁶⁷Zn, in mb (Pyykkö, Mol. Phys. 116, 1328, 2018), the last good to 8%. The cores are frozen, so their polarisation is left out. The atoms described are any H, any hydroxyl's O, the nearest metal to any H on metal and, where electrons are trapped, the nearby metal or pair of metals whose spheres gain most s electrons in r²SCAN. Beside an H, those must also match the metals that hold the electrons in our DFT code. If that leaves no O or no metal, the most changed one is added, which is that within 4 Å whose 1s level the defect moves most, up or down. In, Ga and Zn count as bonded to O within 2.65, 2.35 and 2.5 Å, and to H within 2.45, 2.2 and 2.25, and H to O within 1.3. Against PySCF's r²SCAN with all electrons in 11 small molecules, the gradients at In, Ga and Zn were on average 10 to 12% too small with the usual potentials, and 2 to 4% with semicore ones, which free the next s and p shells. With either they were about 4% too small at O, and 3% too large at H. In four cells of amorphous InGaZnO₄, semicore potentials raised In's by 10%, Ga's by 9% and Zn's by 4%. No value here is corrected for that. In five defects' cells with the usual potentials, a cutoff of 600 eV or four k-points moved an element's in r²SCAN by under 1% on average. No larger cell was tried, and no second code has repeated a film. Against seven measured couplings of Zn, Ga and O in crystalline oxides and hydroxides, r²SCAN's median miss was 20%, which misses our bar of 15%, LAK's 20% and HSE06's 18%. r²SCAN's were 20 to 26% too small at three Ga, 43% at the one Zn, and up to 17% too large at three O. With semicore potentials, which we tried afterwards, its median miss was 18%. We found none at In or H, or in a film."], "members": [{"member": "cell 1, site 116, O 163 (InGa2)", "r²SCAN": 5.46, "LAK": 5.18, "HSE06": 5.66}, {"member": "cell 1, site 145, O 90 (InGa2Zn)", "r²SCAN": 2.6, "LAK": 2.53, "HSE06": 2.68}, {"member": "cell 1, site 87, O 166 (Ga2Zn)", "r²SCAN": 3.95, "LAK": 3.7, "HSE06": 4.14}, {"note": "Its form leaves a lasting rearrangement of the film.", "r²SCAN": 4.13, "LAK": 3.85, "HSE06": 4.29}, {"member": "cell 2, site 142, O 136 (InGa2)", "note": "Its form leaves a lasting rearrangement of the film.", "r²SCAN": 4.0, "HSE06": 4.19}, {"member": "cell 2, site 167, O 158 (Ga2Zn)", "note": "Its form leaves a lasting rearrangement of the film.", "r²SCAN": 4.93, "LAK": 4.64, "HSE06": 5.11}, {"member": "cell 2, site 85, O 133 (In2Ga)", "note": "Its form lies over another that a wider search found at its site.", "r²SCAN": 6.33, "LAK": 5.89, "HSE06": 6.62}, {"member": "cell 3, site 119, O 137 (Ga3)", "r²SCAN": 4.43, "LAK": 4.21, "HSE06": 4.5}, {"member": "cell 3, site 142, O 82 (InGa2Zn)", "note": "Its form leaves a lasting rearrangement of the film.", "r²SCAN": 2.38, "LAK": 2.23, "HSE06": 2.46}, {"member": "cell 3, site 156, O 132 (GaZn2)", "r²SCAN": 4.79, "LAK": 4.47, "HSE06": 4.92}, {"member": "cell 3, site 72, O 98 (InGa2Zn)", "note": "Its form leaves a lasting rearrangement of the film.", "r²SCAN": 1.9, "LAK": 1.88, "HSE06": 1.9}, {"member": "cell 4, site 126, O 133 (InGaZn2)", "r²SCAN": 2.93, "LAK": 2.71, "HSE06": 3.11}, {"member": "cell 4, site 130, O 74 (Ga2Zn)", "note": "Its form leaves a lasting rearrangement of the film.", "r²SCAN": 5.72, "LAK": 5.3, "HSE06": 5.9}, {"member": "cell 4, site 145, O 108 (Ga3)", "note": "Its form leaves a lasting rearrangement of the film.", "r²SCAN": 5.01, "LAK": 4.74, "HSE06": 5.19}, {"member": "cell 4, site 157, O 164 (Ga3)", "r²SCAN": 5.51, "LAK": 5.14, "HSE06": 5.73}, {"member": "cell 5, site 123, O 74 (InGa2)", "r²SCAN": 6.17, "LAK": 5.93, "HSE06": 6.34}, {"member": "cell 5, site 165, O 117 (InGaZn2)", "r²SCAN": 3.88, "LAK": 3.63, "HSE06": 4.01}, {"member": "cell 5, site 78, O 166 (Zn4)", "r²SCAN": 3.55, "LAK": 3.45, "HSE06": 3.63}, {"note": "Its form leaves a lasting rearrangement of the film. Its form lies over another that a wider search found at its site."}, {"member": "cell 6, site 100, O 75 (InGaZn)", "r²SCAN": 4.31, "LAK": 4.05, "HSE06": 4.48}, {"member": "cell 6, site 122, O 102 (InGa2Zn)", "r²SCAN": 2.4, "LAK": 2.26, "HSE06": 2.52}, {"member": "cell 6, site 134, O 75 (InGaZn)", "r²SCAN": 6.12, "LAK": 5.78, "HSE06": 6.29}, {"member": "cell 6, site 142, O 152 (InGa2)", "note": "Its form lies over another that a wider search found at its site.", "r²SCAN": 7.03, "LAK": 6.64, "HSE06": 7.25}, {"member": "cell 7, site 104, O 124 (InGaZn)", "note": "Its form leaves a lasting rearrangement of the film.", "r²SCAN": 6.05, "LAK": 5.69, "HSE06": 6.26}, {"member": "cell 7, site 116, O 153 (InZn2)", "r²SCAN": 3.52, "LAK": 3.2, "HSE06": 3.77}, {"member": "cell 7, site 155, O 94 (InGaZn2)", "note": "Its form lies over another that a wider search found at its site.", "r²SCAN": 2.4, "LAK": 2.39, "HSE06": 2.46}, {"member": "cell 7, site 80, O 104 (InGa2)", "r²SCAN": 6.62, "LAK": 6.21, "HSE06": 6.85}, {"member": "cell 8, site 108, O 83 (InGa3)", "note": "Its form lies over another that a wider search found at its site.", "r²SCAN": 3.84, "LAK": 3.64, "HSE06": 3.94}, {"member": "cell 8, site 108, from a later search, O 83 (InGa3)", "note": "Its form leaves a lasting rearrangement of the film.", "r²SCAN": 3.72, "LAK": 3.53, "HSE06": 3.81}, {"member": "cell 8, site 142, O 103 (InGa2Zn)", "note": "Its form leaves a lasting rearrangement of the film.", "r²SCAN": 2.98, "LAK": 2.78, "HSE06": 3.16}, {"member": "cell 8, site 146, O 110 (In2GaZn)", "LAK": 3.59, "HSE06": 3.84}, {"member": "cell 8, site 94, O 164 (InGa2Zn)", "r²SCAN": 3.74, "LAK": 3.64, "HSE06": 3.79}]}, {"quantity": "the size of ¹¹⁵In's C_Q at a metal with a share of the trapped electrons at charge 0, in MHz", "methods_and_checks": ["Plane-wave PAW DFT in VASP 6.6.1, with the potentials In_d, Ga_d_GW, Zn, O and H, at 450 eV, in a periodic amorphous cell of about 72 metal atoms, made self-consistent at the one k-point (¼, ¼, ¼). Each run begins with a rough one in PBEsol, which in a charged cell gives a BRMIX warning, as it starts from neutral atoms. Every run is a single point at a structure that r²SCAN relaxed in our DFT code, in a cell that a learned potential had quenched. A defect's structure is a minimum from a search about one site. It needn't be the lowest there, nor its charge the stable one. The cell has one defect for about 100 O, and a uniform background cancels any charge. Its O are matched to the perfect film's by the least movement, which also names any vacant site, and a distance from the defect is from the nearest of that site and its H. r²SCAN and LAK are meta-GGAs, and HSE06 is a screened hybrid. A quadrupole coupling, as NMR sees it, is C_Q = eQV_zz/h, where V_zz is the largest principal value in size of the electric field gradient at the nucleus, with the atoms at rest and no spin. η is that tensor's asymmetry, from 0 to 1, and near 1 the sign of C_Q means little. Q is 2.85783 for ²H, −25.58 for ¹⁷O, 772 for ¹¹⁵In, 107 for ⁷¹Ga and 122 for ⁶⁷Zn, in mb (Pyykkö, Mol. Phys. 116, 1328, 2018), the last good to 8%. The cores are frozen, so their polarisation is left out. The atoms described are any H, any hydroxyl's O, the nearest metal to any H on metal and, where electrons are trapped, the nearby metal or pair of metals whose spheres gain most s electrons in r²SCAN. Beside an H, those must also match the metals that hold the electrons in our DFT code. If that leaves no O or no metal, the most changed one is added, which is that within 4 Å whose 1s level the defect moves most, up or down. In, Ga and Zn count as bonded to O within 2.65, 2.35 and 2.5 Å, and to H within 2.45, 2.2 and 2.25, and H to O within 1.3. Against PySCF's r²SCAN with all electrons in 11 small molecules, the gradients at In, Ga and Zn were on average 10 to 12% too small with the usual potentials, and 2 to 4% with semicore ones, which free the next s and p shells. With either they were about 4% too small at O, and 3% too large at H. In four cells of amorphous InGaZnO₄, semicore potentials raised In's by 10%, Ga's by 9% and Zn's by 4%. No value here is corrected for that. In five defects' cells with the usual potentials, a cutoff of 600 eV or four k-points moved an element's in r²SCAN by under 1% on average. No larger cell was tried, and no second code has repeated a film. Against seven measured couplings of Zn, Ga and O in crystalline oxides and hydroxides, r²SCAN's median miss was 20%, which misses our bar of 15%, LAK's 20% and HSE06's 18%. r²SCAN's were 20 to 26% too small at three Ga, 43% at the one Zn, and up to 17% too large at three O. With semicore potentials, which we tried afterwards, its median miss was 18%. We found none at In or H, or in a film."], "members": [{"member": "cell 1, site 145, In 3 (4 O)", "note": "Its form lies over another that a wider search found at its site.", "r²SCAN": 386.0, "LAK": 389.0, "HSE06": 408.0}, {"member": "cell 1, site 87, In 8 (4 O)", "r²SCAN": 233.0, "LAK": 245.0, "HSE06": 249.0}, {"member": "cell 1, site 87, In 9 (3 O)", "r²SCAN": 286.0, "LAK": 289.0, "HSE06": 298.0}, {"member": "cell 2, site 167, In 4 (5 O)", "r²SCAN": 356.0, "LAK": 356.0, "HSE06": 377.0}, {"member": "cell 3, site 142, In 9 (3 O)", "r²SCAN": 316.0, "LAK": 322.0, "HSE06": 334.0}, {"member": "cell 3, site 72, In 8 (4 O)", "r²SCAN": 232.0, "LAK": 227.0, "HSE06": 245.0}, {"member": "cell 4, site 145, In 4 (4 O)", "r²SCAN": 167.0, "LAK": 172.0, "HSE06": 182.0}, {"member": "cell 5, site 123, In 3 (3 O)", "r²SCAN": 307.0, "LAK": 307.0, "HSE06": 323.0}, {"member": "cell 5, site 98, In 5 (4 O)", "r²SCAN": 297.0, "LAK": 300.0, "HSE06": 316.0}, {"member": "cell 6, site 100, In 11 (5 O)", "r²SCAN": 203.0, "LAK": 216.0, "HSE06": 223.0}, {"member": "cell 7, site 116, In 4 (4 O)", "r²SCAN": 319.0, "LAK": 327.0, "HSE06": 340.0}, {"member": "cell 7, site 155, In 11 (3 O)", "r²SCAN": 267.0, "LAK": 282.0, "HSE06": 294.0}, {"member": "cell 7, site 80, In 6 (4 O)", "r²SCAN": 193.0, "LAK": 186.0, "HSE06": 204.0}, {"member": "cell 7, site 80, In 8 (3 O)", "r²SCAN": 412.0, "LAK": 422.0, "HSE06": 434.0}, {"member": "cell 8, site 146, In 11 (3 O)", "note": "Its form leaves a lasting rearrangement of the film.", "r²SCAN": 326.0, "LAK": 326.0, "HSE06": 344.0}], "agreement": {"margin": 2.0, "all methods": {"on_each_member's_sign": {"agree": 15, "disagree": 0}, "on_each_pair's_order": {"agree": 103, "disagree": 0, "too_close_to_tell": 2}}, "LAK against r²SCAN": {"on_each_member's_sign": {"agree": 15, "disagree": 0}, "on_each_pair's_order": {"agree": 103, "disagree": 0, "too_close_to_tell": 2}, "mean_absolute_difference_as_percent_of_the_mean_size": 2.1, "mean_absolute_difference_in_changes_between_members_as_percent_of_their_mean_size": 9.0}, "HSE06 against r²SCAN": {"on_each_member's_sign": {"agree": 15, "disagree": 0}, "on_each_pair's_order": {"agree": 104, "disagree": 0, "too_close_to_tell": 1}, "mean_difference": 18.1, "mean_absolute_difference_as_percent_of_the_mean_size": 6.3, "mean_absolute_difference_in_changes_between_members_as_percent_of_their_mean_size": 6.0}}}, {"quantity": "the size of ¹¹⁵In's C_Q at the most changed metal within 4 Å at charge +2, in MHz", "methods_and_checks": ["Plane-wave PAW DFT in VASP 6.6.1, with the potentials In_d, Ga_d_GW, Zn, O and H, at 450 eV, in a periodic amorphous cell of about 72 metal atoms, made self-consistent at the one k-point (¼, ¼, ¼). Each run begins with a rough one in PBEsol, which in a charged cell gives a BRMIX warning, as it starts from neutral atoms. Every run is a single point at a structure that r²SCAN relaxed in our DFT code, in a cell that a learned potential had quenched. A defect's structure is a minimum from a search about one site. It needn't be the lowest there, nor its charge the stable one. The cell has one defect for about 100 O, and a uniform background cancels any charge. Its O are matched to the perfect film's by the least movement, which also names any vacant site, and a distance from the defect is from the nearest of that site and its H. r²SCAN and LAK are meta-GGAs, and HSE06 is a screened hybrid. A quadrupole coupling, as NMR sees it, is C_Q = eQV_zz/h, where V_zz is the largest principal value in size of the electric field gradient at the nucleus, with the atoms at rest and no spin. η is that tensor's asymmetry, from 0 to 1, and near 1 the sign of C_Q means little. Q is 2.85783 for ²H, −25.58 for ¹⁷O, 772 for ¹¹⁵In, 107 for ⁷¹Ga and 122 for ⁶⁷Zn, in mb (Pyykkö, Mol. Phys. 116, 1328, 2018), the last good to 8%. The cores are frozen, so their polarisation is left out. The atoms described are any H, any hydroxyl's O, the nearest metal to any H on metal and, where electrons are trapped, the nearby metal or pair of metals whose spheres gain most s electrons in r²SCAN. Beside an H, those must also match the metals that hold the electrons in our DFT code. If that leaves no O or no metal, the most changed one is added, which is that within 4 Å whose 1s level the defect moves most, up or down. In, Ga and Zn count as bonded to O within 2.65, 2.35 and 2.5 Å, and to H within 2.45, 2.2 and 2.25, and H to O within 1.3. Against PySCF's r²SCAN with all electrons in 11 small molecules, the gradients at In, Ga and Zn were on average 10 to 12% too small with the usual potentials, and 2 to 4% with semicore ones, which free the next s and p shells. With either they were about 4% too small at O, and 3% too large at H. In four cells of amorphous InGaZnO₄, semicore potentials raised In's by 10%, Ga's by 9% and Zn's by 4%. No value here is corrected for that. In five defects' cells with the usual potentials, a cutoff of 600 eV or four k-points moved an element's in r²SCAN by under 1% on average. No larger cell was tried, and no second code has repeated a film. Against seven measured couplings of Zn, Ga and O in crystalline oxides and hydroxides, r²SCAN's median miss was 20%, which misses our bar of 15%, LAK's 20% and HSE06's 18%. r²SCAN's were 20 to 26% too small at three Ga, 43% at the one Zn, and up to 17% too large at three O. With semicore potentials, which we tried afterwards, its median miss was 18%. We found none at In or H, or in a film."], "members": [{"member": "cell 1, site 87, In 8 (4 O)", "r²SCAN": 173.0, "LAK": 168.0, "HSE06": 185.0}, {"member": "cell 2, site 85, In 2 (5 O)", "note": "Its form lies over another that a wider search found at its site.", "r²SCAN": 143.0, "LAK": 142.0, "HSE06": 151.0}, {"member": "cell 4, site 126, In 10 (4 O)", "r²SCAN": 298.0, "LAK": 292.0, "HSE06": 316.0}, {"member": "cell 7, site 104, In 1 (6 O)", "note": "Its form leaves a lasting rearrangement of the film.", "r²SCAN": 143.0, "LAK": 140.0, "HSE06": 149.0}, {"member": "cell 7, site 80, In 8 (5 O)", "r²SCAN": 379.0, "LAK": 371.0, "HSE06": 398.0}, {"member": "cell 8, site 146, In 11 (5 O)", "r²SCAN": 119.0, "LAK": 117.0, "HSE06": 127.0}], "agreement": {"margin": 2.0, "all methods": {"on_each_member's_sign": {"agree": 6, "disagree": 0}, "on_each_pair's_order": {"agree": 14, "disagree": 0, "too_close_to_tell": 1}}, "LAK against r²SCAN": {"on_each_member's_sign": {"agree": 6, "disagree": 0}, "on_each_pair's_order": {"agree": 14, "disagree": 0, "too_close_to_tell": 1}, "mean_difference": -4.17, "mean_absolute_difference_as_percent_of_the_mean_size": 2.0, "mean_absolute_difference_in_changes_between_members_as_percent_of_their_mean_size": 2.7}, "HSE06 against r²SCAN": {"on_each_member's_sign": {"agree": 6, "disagree": 0}, "on_each_pair's_order": {"agree": 14, "disagree": 0, "too_close_to_tell": 1}, "mean_difference": 11.8, "mean_absolute_difference_as_percent_of_the_mean_size": 5.7, "mean_absolute_difference_in_changes_between_members_as_percent_of_their_mean_size": 5.5}}}, {"quantity": "the size of ⁶⁷Zn's C_Q at the most changed metal within 4 Å at charge +2, in MHz", "methods_and_checks": ["Plane-wave PAW DFT in VASP 6.6.1, with the potentials In_d, Ga_d_GW, Zn, O and H, at 450 eV, in a periodic amorphous cell of about 72 metal atoms, made self-consistent at the one k-point (¼, ¼, ¼). Each run begins with a rough one in PBEsol, which in a charged cell gives a BRMIX warning, as it starts from neutral atoms. Every run is a single point at a structure that r²SCAN relaxed in our DFT code, in a cell that a learned potential had quenched. A defect's structure is a minimum from a search about one site. It needn't be the lowest there, nor its charge the stable one. The cell has one defect for about 100 O, and a uniform background cancels any charge. Its O are matched to the perfect film's by the least movement, which also names any vacant site, and a distance from the defect is from the nearest of that site and its H. r²SCAN and LAK are meta-GGAs, and HSE06 is a screened hybrid. A quadrupole coupling, as NMR sees it, is C_Q = eQV_zz/h, where V_zz is the largest principal value in size of the electric field gradient at the nucleus, with the atoms at rest and no spin. η is that tensor's asymmetry, from 0 to 1, and near 1 the sign of C_Q means little. Q is 2.85783 for ²H, −25.58 for ¹⁷O, 772 for ¹¹⁵In, 107 for ⁷¹Ga and 122 for ⁶⁷Zn, in mb (Pyykkö, Mol. Phys. 116, 1328, 2018), the last good to 8%. The cores are frozen, so their polarisation is left out. The atoms described are any H, any hydroxyl's O, the nearest metal to any H on metal and, where electrons are trapped, the nearby metal or pair of metals whose spheres gain most s electrons in r²SCAN. Beside an H, those must also match the metals that hold the electrons in our DFT code. If that leaves no O or no metal, the most changed one is added, which is that within 4 Å whose 1s level the defect moves most, up or down. In, Ga and Zn count as bonded to O within 2.65, 2.35 and 2.5 Å, and to H within 2.45, 2.2 and 2.25, and H to O within 1.3. Against PySCF's r²SCAN with all electrons in 11 small molecules, the gradients at In, Ga and Zn were on average 10 to 12% too small with the usual potentials, and 2 to 4% with semicore ones, which free the next s and p shells. With either they were about 4% too small at O, and 3% too large at H. In four cells of amorphous InGaZnO₄, semicore potentials raised In's by 10%, Ga's by 9% and Zn's by 4%. No value here is corrected for that. In five defects' cells with the usual potentials, a cutoff of 600 eV or four k-points moved an element's in r²SCAN by under 1% on average. No larger cell was tried, and no second code has repeated a film. Against seven measured couplings of Zn, Ga and O in crystalline oxides and hydroxides, r²SCAN's median miss was 20%, which misses our bar of 15%, LAK's 20% and HSE06's 18%. r²SCAN's were 20 to 26% too small at three Ga, 43% at the one Zn, and up to 17% too large at three O. With semicore potentials, which we tried afterwards, its median miss was 18%. We found none at In or H, or in a film."], "members": [{"note": "Its form leaves a lasting rearrangement of the film.", "r²SCAN": 40.0, "LAK": 40.9, "HSE06": 40.1}, {"member": "cell 2, site 167, Zn 52 (4 O)", "note": "Its form leaves a lasting rearrangement of the film.", "r²SCAN": 8.3, "LAK": 8.6, "HSE06": 8.9}, {"member": "cell 3, site 119, Zn 57 (4 O)", "r²SCAN": 16.4, "LAK": 16.9, "HSE06": 16.9}, {"member": "cell 3, site 142, Zn 54 (4 O)", "note": "Its form leaves a lasting rearrangement of the film.", "r²SCAN": 18.5, "LAK": 18.6, "HSE06": 19.2}, {"member": "cell 3, site 72, Zn 70 (5 O)", "note": "Its form leaves a lasting rearrangement of the film.", "r²SCAN": 29.6, "LAK": 30.4, "HSE06": 29.7}, {"member": "cell 4, site 130, Zn 70 (5 O)", "note": "Its form leaves a lasting rearrangement of the film.", "r²SCAN": 43.1, "LAK": 43.9, "HSE06": 43.3}, {"member": "cell 4, site 157, Zn 63 (3 O)", "r²SCAN": 53.1, "LAK": 53.9, "HSE06": 53.9}, {"member": "cell 5, site 165, Zn 71 (3 O)", "r²SCAN": 49.2, "LAK": 49.9, "HSE06": 49.9}, {"member": "cell 5, site 78, Zn 61 (3 O)", "r²SCAN": 53.0, "LAK": 53.9, "HSE06": 53.6}, {"member": "cell 6, site 134, Zn 53 (4 O)", "r²SCAN": 56.8, "LAK": 57.7, "HSE06": 56.5}, {"member": "cell 6, site 142, Zn 49 (4 O)", "note": "Its form lies over another that a wider search found at its site.", "r²SCAN": 33.3, "LAK": 33.9, "HSE06": 34.0}, {"member": "cell 7, site 116, Zn 63 (3 O)", "r²SCAN": 50.1, "LAK": 50.1, "HSE06": 52.8}, {"member": "cell 8, site 108, Zn 56 (4 O)", "note": "Its form lies over another that a wider search found at its site.", "r²SCAN": 28.1, "LAK": 28.7, "HSE06": 28.4}], "agreement": {"margin": 0.2, "all methods": {"on_each_member's_sign": {"disagree": 0}, "on_each_pair's_order": {"agree": 76, "disagree": 0, "too_close_to_tell": 2}}, "LAK against r²SCAN": {"on_each_member's_sign": {"disagree": 0}, "on_each_pair's_order": {"agree": 76, "disagree": 0, "too_close_to_tell": 2}, "mean_difference": 0.608, "mean_absolute_difference_as_percent_of_the_mean_size": 1.6, "mean_absolute_difference_in_changes_between_members_as_percent_of_their_mean_size": 1.8}, "HSE06 against r²SCAN": {"on_each_member's_sign": {"disagree": 0}, "on_each_pair's_order": {"agree": 77, "disagree": 0, "too_close_to_tell": 1}, "mean_difference": 0.592, "mean_absolute_difference_as_percent_of_the_mean_size": 1.7, "mean_absolute_difference_in_changes_between_members_as_percent_of_their_mean_size": 3.6}}}, {"quantity": "the size of ⁶⁷Zn's C_Q at a metal with a share of the trapped electrons at charge 0, in MHz", "methods_and_checks": ["Plane-wave PAW DFT in VASP 6.6.1, with the potentials In_d, Ga_d_GW, Zn, O and H, at 450 eV, in a periodic amorphous cell of about 72 metal atoms, made self-consistent at the one k-point (¼, ¼, ¼). Each run begins with a rough one in PBEsol, which in a charged cell gives a BRMIX warning, as it starts from neutral atoms. Every run is a single point at a structure that r²SCAN relaxed in our DFT code, in a cell that a learned potential had quenched. A defect's structure is a minimum from a search about one site. It needn't be the lowest there, nor its charge the stable one. The cell has one defect for about 100 O, and a uniform background cancels any charge. Its O are matched to the perfect film's by the least movement, which also names any vacant site, and a distance from the defect is from the nearest of that site and its H. r²SCAN and LAK are meta-GGAs, and HSE06 is a screened hybrid. A quadrupole coupling, as NMR sees it, is C_Q = eQV_zz/h, where V_zz is the largest principal value in size of the electric field gradient at the nucleus, with the atoms at rest and no spin. η is that tensor's asymmetry, from 0 to 1, and near 1 the sign of C_Q means little. Q is 2.85783 for ²H, −25.58 for ¹⁷O, 772 for ¹¹⁵In, 107 for ⁷¹Ga and 122 for ⁶⁷Zn, in mb (Pyykkö, Mol. Phys. 116, 1328, 2018), the last good to 8%. The cores are frozen, so their polarisation is left out. The atoms described are any H, any hydroxyl's O, the nearest metal to any H on metal and, where electrons are trapped, the nearby metal or pair of metals whose spheres gain most s electrons in r²SCAN. Beside an H, those must also match the metals that hold the electrons in our DFT code. If that leaves no O or no metal, the most changed one is added, which is that within 4 Å whose 1s level the defect moves most, up or down. In, Ga and Zn count as bonded to O within 2.65, 2.35 and 2.5 Å, and to H within 2.45, 2.2 and 2.25, and H to O within 1.3. Against PySCF's r²SCAN with all electrons in 11 small molecules, the gradients at In, Ga and Zn were on average 10 to 12% too small with the usual potentials, and 2 to 4% with semicore ones, which free the next s and p shells. With either they were about 4% too small at O, and 3% too large at H. In four cells of amorphous InGaZnO₄, semicore potentials raised In's by 10%, Ga's by 9% and Zn's by 4%. No value here is corrected for that. In five defects' cells with the usual potentials, a cutoff of 600 eV or four k-points moved an element's in r²SCAN by under 1% on average. No larger cell was tried, and no second code has repeated a film. Against seven measured couplings of Zn, Ga and O in crystalline oxides and hydroxides, r²SCAN's median miss was 20%, which misses our bar of 15%, LAK's 20% and HSE06's 18%. r²SCAN's were 20 to 26% too small at three Ga, 43% at the one Zn, and up to 17% too large at three O. With semicore potentials, which we tried afterwards, its median miss was 18%. We found none at In or H, or in a film."], "members": [{"member": "cell 2, site 167, Zn 64 (2 O)", "r²SCAN": 36.5, "LAK": 37.2, "HSE06": 37.3}, {"member": "cell 2, site 85, Zn 60 (3 O)", "r²SCAN": 25.0, "LAK": 25.8, "HSE06": 26.3}, {"member": "cell 4, site 130, Zn 70 (3 O)", "r²SCAN": 19.7, "LAK": 20.6, "HSE06": 20.9}, {"member": "cell 5, site 78, Zn 61 (3 O)", "r²SCAN": 12.8, "LAK": 13.3, "HSE06": 13.4}, {"member": "cell 7, site 116, Zn 63 (3 O)", "r²SCAN": 14.7, "LAK": 15.5, "HSE06": 15.5}, {"member": "cell 8, site 108, Zn 60 (3 O)", "note": "Its form leaves a lasting rearrangement of the film.", "r²SCAN": 23.4, "LAK": 24.2, "HSE06": 25.0}, {"member": "cell 8, site 146, Zn 48 (3 O)", "note": "Its form leaves a lasting rearrangement of the film.", "r²SCAN": 18.3, "LAK": 19.2, "HSE06": 19.1}], "agreement": {"margin": 0.2, "all methods": {"on_each_member's_sign": {"agree": 7, "disagree": 0}, "on_each_pair's_order": {"agree": 21, "disagree": 0}}, "LAK against r²SCAN": {"on_each_member's_sign": {"agree": 7, "disagree": 0}, "on_each_pair's_order": {"agree": 21, "disagree": 0}, "mean_difference": 0.771, "mean_absolute_difference_as_percent_of_the_mean_size": 3.6, "mean_absolute_difference_in_changes_between_members_as_percent_of_their_mean_size": 1.7}, "HSE06 against r²SCAN": {"on_each_member's_sign": {"agree": 7, "disagree": 0}, "on_each_pair's_order": {"agree": 21, "disagree": 0}, "mean_difference": 1.01, "mean_absolute_difference_as_percent_of_the_mean_size": 4.7, "mean_absolute_difference_in_changes_between_members_as_percent_of_their_mean_size": 4.5}}}]}